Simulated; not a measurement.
{"formula": "SrIn2PaCl8", "space_group": "Pmmm", "property": "refractive index and optical absorption", "method": {"name": "r²SCAN+rVV10 by independent particles, moved to HSE06's gap, without excitons, local fields, phonons or spin–orbit coupling", "program": "dft", "known_error": "In our test on PbTe, whose gap spin–orbit coupling nearly closes, this method falsely made it a solar cell of 28% efficiency."}, "notes": ["Spin–orbit coupling, which is left out, splits a partly filled f shell, and may change the gap and this spectrum markedly.", "The onsets share the error of HSE06's gap. We have no test on such magnets, and in our tests on four magnetic dioxides of actinides HSE06 missed the measured gap by 0.3 eV on average.", "The remaining notes are on the crystal's structure and ground state.", "Few compounds of Pa have been made, so a missing competing phase is likelier than usual.", "A partly filled 5f shell has several states in r²SCAN, and a calculation can end in one that is up to 0.1 eV per atom above the lowest, with another gap and another ranking of the magnetic orders. An order of the 5f electrons can distort a crystal far more here than it really does: in our tests it strained a cubic one by 3.5%.", "r²SCAN puts the filled 5f levels of protactinium too high and the empty ones too low, so the real gap may be much wider than r²SCAN's, as it was by 1.5 to 2 eV in our tests of three dioxides.", "With spin–orbit coupling a gap in r²SCAN+rVV10 is usually too narrow, so it needn't be nearer the real one than the gap without.", "r²SCAN+rVV10 can choose the wrong magnetic order, or give one to a crystal that really has none."], "caution": "Some of these results are doubtful; see the notes after them.", "values": {"refractive_index_at_long_wavelengths": 1.91, "electronic_permittivity": 3.66, "refractive_index_at_589_nm": 1.97, "refractive_index_at_589_nm_by_polarisation": {"along a": 1.94, "along b": 2.02, "along c": 1.95}, "birefringence_at_long_wavelengths": 0.065, "birefringence_at_589_nm": 0.08, "abbe_number": null, "onset_of_direct_absorption_at_1_per_μm_eV": 3.28, "onset_above_band_gap_eV": 0.64, "onset_of_direct_absorption_at_10_per_μm_eV": 4.01, "direct_absorption_at_589_nm_per_μm": 0, "efficiency_of_an_ideal_solar_cell_0.5_μm_thick_by_direct_absorption_percent": 2.2}, "structure": {"cell": {"a": 4.846, "b": 7.435, "c": 9.627}, "sites": [["Sr", "1a", 0, 0, 0], ["In", "2t", 0.5, 0.5, 0.2405], ["Pa", "1c", 0, 0, 0.5], ["Cl", "2o", 0.5, 0.2361, 0], ["Cl", "2p", 0.5, 0.2067, 0.5], ["Cl", "4u", 0, 0.2204, 0.2723]], "relaxed_in": "r²SCAN+rVV10", "starting_structure": "a calculated one from the Alexandria database"}, "ground_state": {"method": "r²SCAN+rVV10", "program": "dft", "energy_above_hull_meV_per_atom": 53, "magnetic_order": "antiferromagnetic"}, "notes_on_the_results": {"notes": ["Spin–orbit coupling takes much of r²SCAN+rVV10's gap, so this spectrum, which lacks it, may be far from the real one.", "Every transition is moved up by 1.76 eV, which makes the least direct gap 2.66 eV, as in HSE06. That is also its band gap, to within 0.02 eV.", "The transition across r²SCAN+rVV10's least direct gap is forbidden or nearly so: its Kane energy 2|p|²/m is under 0.01 eV. The first transition at that point whose mean Kane energy is 1 eV or more lies 2.67 eV higher.", "Direct absorption that is under 1 per μm, but can still matter in a thick piece, begins at the least direct gap of 2.66 eV.", "Some polarisation reaches 1 per μm at 3.26 eV, and at 3.68 eV all of them do, a spread of 0.41 eV. By axis, it is first reached at 3.62 eV along a, 3.26 eV along b and 3.68 eV along c.", "Up to 10 eV, the mean ε₂, smoothed by 0.1 eV, has peaks of 1.6 at 4.2 eV, 2.7 at 6.0 eV, 4.2 at 7.1 eV and 4.1 at 8.8 eV.", "The mean index rises by 0.0498 from 656 to 486 nm, for an Abbe number of 19.6, which doesn't count, since the crystal absorbs at or near those wavelengths.", "Sunlight (AM1.5G) offers 4.6 mA/cm² above the band gap of 2.64 eV, of which a film 500 nm thick on a mirror, with no reflection at its front, absorbs 1.0. With only the radiative loss of a perfect absorber with that gap, a film's efficiency would be 2.2%. That is as uncertain as the absorption near the edge.", "The shift exceeds the gap that it corrects, so the strength of the absorption near the edge is uncertain. Where that absorption is strong, the index is uncertain too, even at long wavelengths. In a magnet one shift for all transitions is crude, and those within an ion's own shell, which colour many such crystals, are missing. With Pa, spin–orbit coupling could lower the edge by anything from almost nothing to about 1.2 eV, and no value from this spectrum is corrected for that. If p, d or f levels of Pa form a band edge, spin–orbit coupling mixes them, which can brighten a weak or forbidden transition, though not one that parity forbids, and can shrink the spread between polarisations. r²SCAN+rVV10 misplaces the f levels of Pa, so the transitions from or to them are unreliable.", "The remaining notes are on the crystal's structure and ground state.", "The crystal's relaxation began in space group P2/m with 12 atoms in the primitive cell, and ended within 0.03 Å of the higher symmetry of space group Pmmm.", "The crystal's strongest bonds, judged by their lengths, formed layers before its relaxation, and now form a three-dimensional network.", "The ground state's moments on protactinium are the spins alone, without the orbital moments that spin–orbit coupling brings. The real moments on protactinium, and their order, may be quite different, or they may vanish."]}, "run_times": {"this_property": ["HSE06 single point with band energies, with its SCF unconverged, 2 runs (24 atoms, 12 k-points, bands at 3 k-points, spin-polarised): 74 s to 2.1 min each on 32 vCPUs (Intel Xeon).", "PBEsol+U single point, 2 runs (24 atoms, 6 k-points, spin-polarised): 15 to 20 s each on 4 vCPUs (Intel Xeon).", "PBEsol+U search for the lowest filling of the orbitals (24 atoms, 6 k-points, spin-polarised, light settings): 2.7 min on 4 vCPUs (Intel Xeon).", "HSE06 single point with band energies (24 atoms, 12 k-points, bands at 3 k-points, spin-polarised): 10 min on 32 vCPUs (Intel Xeon).", "r²SCAN+rVV10 single point with independent-particle optics, 2 runs (24 atoms, 75 k-points, spin-polarised): 55 s (1 k-point for the optics, 72 empty bands) and 43 min (156 empty bands, k·p interpolation between the k-points) on 16 vCPUs.", "Together these used 19 vCPU-hours."]}}